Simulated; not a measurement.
{"formula": "Ti3PtGa2", "space_group": "P4/mmm", "property": "surface energy and work function", "of": {"face": "(1 0 0)", "terminations": ["PtGa2, with 3 Ti at 1.41 Å beneath it as cut", "3 Ti, with PtGa2 at 1.40 Å beneath it as cut"]}, "method": {"name": "r²SCAN on a slab", "program": "dft", "known_error": "In our r²SCAN tests on four faces of Fe and Ni, work functions were 0.25 to 1.0 eV too low, and Fe's mean surface energy matched measurement; other magnets' are untested."}, "notes": ["The slab was started in the crystal's magnetic order, and no other was tried at the face.", "The surface stress is rough: in our test on one face of a metal, it went from 0.8 to 1.9 N/m with the mesh and the thickness.", "The moments are sizes, for each element's outermost atoms, however deep those lie. Each is within a sphere whose radius is about 0.4 of its atom's shortest bond, so a change in that bond at the face changes the value by that alone.", "The slab's two sides differ, so its energy and stress are their means, and any pair of numbers is in the order of the terminations.", "The slab is bare and stoichiometric. A learned potential (PET-OMat) chose its cut and starting positions, from which r²SCAN relaxed it, with its middle held. A reconstruction may have been missed, and no other thickness was tried.", "The values leave out spin–orbit coupling.", "The remaining notes are on the crystal's structure and ground state.", "r²SCAN can give a metal moments that are too large, or that the real one lacks, and can choose the wrong order."], "caution": "Some of these results are doubtful; see the notes after them.", "values": {"mean_surface_energy_J_per_m2": 2.13, "work_function_eV": [4.75, 3.83], "mean_tensile_surface_stress_averaged_over_directions_N_per_m": 2.0, "outer_atoms_move_out_from_slab_middle_A": [{"Ga": -0.18, "Pt": 0.41}, {"Ti": -0.11}], "moment_within_spheres_of_topmost_atoms_μB": [{"Ti": 0.56}, {"Ti": 1.17}], "their_moment_within_spheres_in_the_crystal_μB": [{"Ti": {"least": 0.11, "greatest": 0.71}}, {"Ti": {"least": 0.11, "greatest": 0.71}}]}, "structure": {"cell": {"a": 2.81, "c": 11.774}, "sites": [["Ti", "1a", 0, 0, 0], ["Ti", "2g", 0, 0, 0.336], ["Pt", "1d", 0.5, 0.5, 0.5], ["Ga", "2h", 0.5, 0.5, 0.1673]], "relaxed_in": "r²SCAN", "starting_structure": "a calculated one from the Alexandria database", "slab": {"atoms": 48, "thickness_A": 11.2, "surface_cell": {"a": 2.81, "b": 23.55, "gamma": 90.0}}}, "ground_state": {"method": "r²SCAN", "program": "dft", "energy_above_hull_meV_per_atom": 19, "magnetic_order": "antiferromagnetic"}, "notes_on_the_results": {"notes": ["The cut breaks 24.2 Ti–Ga (2.80 to 2.81 Å), 12.1 Ti–Pt (2.77 Å), 9.1 Ti–Ti (2.81 Å), 6.0 Ga–Ga (2.81 Å) and 3.0 Pt–Pt (2.81 Å) bonds per nm², for the two new faces together.", "Another cut of this face gives 1.98 J/m².", "Another cut of this face, which the learned potential puts about as low or lower, wasn't calculated to the end or failed a check."]}, "run_times": {"this_property": ["The learned potential PET-OMat, first guess at the structure, which DFT may not use (12 atoms): 9 s on 4 vCPUs (Intel Xeon).", "The learned potential PET-OMat, screening and relaxations of candidate slabs, 3 runs (at most 96 atoms): from 40 s (1 face) to 3.2 min (12 faces) on 16 vCPUs, summing to 4.8 min.", "r²SCAN relaxation in a fixed cell, 6 runs (spin-polarised, cell with vacuum): from 37 s (12 atoms, 169 k-points, 4 steps) to 12 min (60 atoms, 26 k-points, 6 steps) on 16 vCPUs, summing to 33 min.", "r²SCAN single point, 9 runs (spin-polarised): from 16 s (12 atoms, 1,200 k-points) to 12 min (48 atoms, 60 k-points, cell with vacuum) on 16 vCPUs, summing to 42 min.", "Together these used 21 vCPU-hours.", "These runs were for 6 cuts of its faces together."]}}